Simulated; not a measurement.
{"formula": "BaNiO2", "space_group": "Cmcm", "property": "point defect", "of": {"defect": "interstitial H"}, "method": {"name": "HSE06 supercell at one k-point, with the atoms held where r²SCAN left them after a search in PBEsol, and corrected for its size", "program": "VASP 6.6.1, with our DFT code for the band gap and the permittivities, and pydefect 0.10.1 for the correction", "known_error": "Hydrogen's levels were 0.09 eV from measured ones on average in eight semiconductors."}, "notes": ["Charges from +1 to −3 were calculated, in a supercell of 48 atoms whose images lie 9.5 Å apart. There, at one mean-value k-point, away from Γ, VASP relaxed 17 defect structures with PBEsol, and then, with r²SCAN, the best at each charge that the defect held. A relaxation stops, often at its first step in the second functional, once it is predicted to gain under 4 meV more in the first or 8 meV in the second, and that gain is counted. One that runs out of steps may have up to 50 meV left. The size correction (after Kumagai and Oba) uses a static permittivity of 11 to 74 by axis.", "The study in r²SCAN has these doubts. A charge more negative than −1 would be unusual for this defect, and isn't counted. Its last electrons may be trapped on the host's atoms beside it. Whether a charge more negative than −1 is stable isn't known, since that turns on an energy that this method can't give. The hybrid ran only on its structures, so a level beside a charge of −2 isn't settled here either.", "In such a compound of Ni, HSE06's gap may be too wide as well as too narrow, and the levels' depths err with it."], "caution": "Some of these results are doubtful; see the notes after them.", "structure": {"cell": {"a": 5.707, "b": 9.254, "c": 4.75}, "sites": [["Ba", "4c", 0, 0.3449, 0.25], ["Ni", "4a", 0, 0, 0], ["O", "8g", 0.2192, 0.0795, 0.25]], "relaxed_in": "r²SCAN", "starting_structure": "a calculated one from the Materials Project"}, "values": {"host_band_gap_eV": 2.68, "stable_charges": [1, -1], "further_charges_may_be_stable": true, "transition_levels": [{"charges": "+1/-1", "above_valence_band_eV": 1.37, "below_conduction_band_eV": 1.31}]}, "ground_state": {"method": "r²SCAN", "program": "our DFT code", "energy_above_hull_meV_per_atom": 0, "magnetic_order": "none"}, "notes_on_the_results": {"notes": ["VASP then ran HSE06 on four of the defect's structures and on the perfect cell, with the atoms held. Those are the states that were stable in r²SCAN or might become so, and the hybrid hasn't tested any other charge. The valence-band top is the perfect cell's highest level, moved by r²SCAN's step from its k-point to the true top, and the gap of 2.7 eV is HSE06's by our DFT code.", "As the Fermi level rises through the gap, the defect's charge seems to go from +1 to −1, then −2. (+1/−1) lies 1.37 eV above the valence-band top and 1.31 eV below the conduction-band bottom. It takes more than one electron at once (negative U), and there the charge 0 lies 0.43 eV higher. (−1/−2) isn't settled, and came out 2.30 eV above the valence-band top and 0.38 eV below the conduction-band bottom.", "Counting from the valence-band top, the study from r²SCAN's energies, in the same gap, has (+1/0) at 1.32 eV; (0/−1) at 1.34 eV; (−1/−2) at 2.28 eV. Not all of that study's levels are settled.", "At a charge of +1, it has 1 O at 0.99 Å. At a charge of −1, with two unpaired electrons and 81% of the atoms' spin on one Ni, it has 1 Ni at 1.63 Å. At a charge of −2, with one unpaired electron and 82% of the atoms' spin on one Ni, it has 2 Ni at 1.75 to 2.11 Å.", "Each charge's spin was chosen in PBEsol, at a k-point that splits degenerate levels, so a higher one may be the true one. Only its likeliest places were calculated, so a lower one may have been missed. Only the nearest neighbours are listed, so longer bonds may be left out. The host's Ni may turn high-spin beside a defect, which wasn't sought, so lower states may have been missed.", "The remaining notes are on the crystal's structure and ground state.", "At its size, the gap in r²SCAN is typically 20 to 40% too narrow, by our tests, and can be under half the real one."]}, "run_times": {"this_property": ["Our DFT code, r²SCAN single point (8 atoms, 72 k-points): 6 s on 4 vCPUs (AMD EPYC).", "Our DFT code, HSE06 single point with band energies (8 atoms, 126 k-points, bands at 5 k-points): 72 s on 16 vCPUs (AMD EPYC).", "Our DFT code, r²SCAN single point with band energies (8 atoms, 180 k-points, bands at 4 k-points): 7 s on 4 vCPUs (AMD EPYC).", "Our DFT code, r²SCAN DFPT Γ-point phonons, permittivity and Born charges with their ground state (8 atoms, 216 k-points, further k-points of its own for the field's response): 41 s on 16 vCPUs (AMD EPYC).", "Our DFT code, r²SCAN DFPT Γ-point phonons with their ground state (8 atoms, 756 k-points): 35 s on 16 vCPUs (AMD EPYC).", "pydefect, finite-size charge corrections, 23 runs: 2 to 4 s each on 4 vCPUs, summing to 59 s.", "Its runs, timed or not, include those on the perfect crystal, and the semilocal search for the defect's structures."]}}